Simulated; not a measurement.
{"formula": "Y2SbP", "space_group": "R-3m", "property": "plasma frequency and Fermi velocity", "method": {"name": "r²SCAN+rVV10", "program": "The DFT code and BoltzTraP2 26.3.1", "known_error": "In our tests on 28 metals, its plasma frequencies missed the measured ones by 13% in the median and were mostly too high, most of all in the magnets Fe and FeSn, at 1.7 and 2.6 times the measured."}, "notes": ["BoltzTraP2 interpolated the bands from 213 irreducible k-points. The sums over the Fermi surface are at 300 K, without spin–orbit coupling. The plasma frequency is Drude's, unscreened. All electrons are taken to have one mean free path λ, which isn't calculated. Correlations that make electrons heavier are left out."], "structure": {"cell": {"a": 4.158, "c": 20.777}, "sites": [["Y", "6c", 0, 0, 0.2422], ["Sb", "3a", 0, 0, 0], ["P", "3b", 0, 0, 0.5]], "relaxed_in": "r²SCAN+rVV10", "starting_structure": "a calculated one from the Alexandria database"}, "values": {"plasma_frequency_eV": 2.44, "rms_fermi_velocity_1e5_m_per_s": 6.9, "resistivity_times_mean_free_path_1e-16_ohm_m2": 57.9, "lowest_plasma_frequency_eV": 2.23, "highest_plasma_frequency_eV": 2.53, "resistivity_times_mean_free_path_along_best_axis_1e-16_ohm_m2": 54.5, "resistivity_times_mean_free_path_along_worst_axis_1e-16_ohm_m2": 66.1}, "ground_state": {"method": "r²SCAN+rVV10", "program": "dft", "energy_above_hull_meV_per_atom": 38, "magnetic_order": "none"}, "notes_on_the_results": {"notes": ["The plasma frequency is 2.53 eV in the ab plane and 2.23 along c, with a root mean square of 2.44. On their own k-mesh, these sums have 0.12 states per eV and atom at the Fermi level.", "The resistivity times λ is 54.5 × 10⁻¹⁶ Ω m² in the ab plane and 66.1 along c, with a harmonic mean of 57.9."]}, "run_times": {"this_property": ["r²SCAN+rVV10 single point with band energies, 2 runs (4 atoms, 500 k-points): 6 s (bands at 98 k-points) and 6 s (bands at 213 k-points) on 4 vCPUs (AMD EPYC).", "r²SCAN+rVV10 single point with band energies (4 atoms, 500 k-points, bands at 320 k-points): 5 s on 16 vCPUs (AMD EPYC).", "BoltzTraP2, band interpolation and Boltzmann transport, 2 runs (4 atoms, 4 bands): 5 s (213 irreducible k-points) and 6 s (98 irreducible k-points) on 4 vCPUs (AMD EPYC).", "Together these used 2.9 vCPU-minutes."]}}